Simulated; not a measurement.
{"film": "amorphous InGaZnO₄", "defect": "one added H", "method": "Plane-wave PAW DFT in VASP 6.6.1, with the potentials In_d, Ga_d_GW, Zn, O and H, at 450 eV, in a periodic amorphous cell of about 72 metal atoms, made self-consistent at the one k-point (¼, ¼, ¼). Each run begins with a rough one in PBEsol, which in a charged cell gives a BRMIX warning, as it starts from neutral atoms. Every run is a single point at a structure that r²SCAN relaxed in our DFT code, in a cell that a learned potential had quenched. A defect's structure is a minimum from a search about one site. It needn't be the lowest there, nor its charge the stable one. The cell has one defect for about 100 O, and a uniform background cancels any charge. Its O are matched to the perfect film's by the least movement, which also names any vacant site, and a distance from the defect is from the nearest of that site and its H. r²SCAN and LAK are meta-GGAs, and HSE06 is a screened hybrid. A quadrupole coupling, as NMR sees it, is C_Q = eQV_zz/h, where V_zz is the largest principal value in size of the electric field gradient at the nucleus, with the atoms at rest and no spin. η is that tensor's asymmetry, from 0 to 1, and near 1 the sign of C_Q means little. Q is 2.85783 for ²H, −25.58 for ¹⁷O, 772 for ¹¹⁵In, 107 for ⁷¹Ga and 122 for ⁶⁷Zn, in mb (Pyykkö, Mol. Phys. 116, 1328, 2018), the last good to 8%. The cores are frozen, so their polarisation is left out. The atoms described are any H, any hydroxyl's O, the nearest metal to any H on metal and, where electrons are trapped, the nearby metal or pair of metals whose spheres gain most s electrons in r²SCAN. Beside an H, those must also match the metals that hold the electrons in our DFT code. If that leaves no O or no metal, the most changed one is added, which is that within 4 Å whose 1s level the defect moves most, up or down. In, Ga and Zn count as bonded to O within 2.65, 2.35 and 2.5 Å, and to H within 2.45, 2.2 and 2.25, and H to O within 1.3.", "film's_making": "The film is modelled by 8 cubic, periodic and stoichiometric cells of 168 atoms, with no surface and no hydrogen of their own. A learned potential cooled each from a melt, at 10 K/ps from 1,900 to 700 K, at no pressure. r²SCAN relaxed the cells to zero pressure, though a cube keeps a shear stress of about 1 GPa, and aged them: it put a vacancy (neutral, and +2) or a proton at each O, or a hydride beside each metal atom, relaxed, undid that and relaxed again, and kept any form that was over 0.04 eV lower with no O–O or metal–metal bond. A wider search can still find lower ones. A sputtered or ALD film isn't made so, and its structure may differ.", "known_errors": "Against PySCF's r²SCAN with all electrons in 11 small molecules, the gradients at In, Ga and Zn were on average 10 to 12% too small with the usual potentials, and 2 to 4% with semicore ones, which free the next s and p shells. With either they were about 4% too small at O, and 3% too large at H. In four cells of amorphous InGaZnO₄, semicore potentials raised In's by 10%, Ga's by 9% and Zn's by 4%. No value here is corrected for that. In five defects' cells with the usual potentials, a cutoff of 600 eV or four k-points moved an element's in r²SCAN by under 1% on average. No larger cell was tried, and no second code has repeated a film.", "lab_check": "Against seven measured couplings of Zn, Ga and O in crystalline oxides and hydroxides, r²SCAN's median miss was 20%, which misses our bar of 15%, LAK's 20% and HSE06's 18%. r²SCAN's were 20 to 26% too small at three Ga, 43% at the one Zn, and up to 17% too large at three O. With semicore potentials, which we tried afterwards, its median miss was 18%. We found none at In or H, or in a film.", "series": "Quadrupole couplings: added H atoms in amorphous InGaZnO₄", "cell": {"name": "cell 1, site 98", "atoms_with_no_defect": "In24 Ga24 Zn24 O96", "side_Å": 12.93, "film's_density_g/cm³": 5.84}, "charge": "−1", "hydrogen_is": "a hydroxyl", "atoms_within_4_Å_of_the_defect_or_described_below,_by_their_numbers_in_this_cell,_xyz_in_Å": "H 168: 0.00 0.00 0.00; O 112: 0.06 -0.97 -0.16; O 159: -1.18 1.21 0.26; Zn 59: -0.33 -1.19 1.95; Ga 42: -2.02 -0.80 -0.78; Ga 39: 1.82 -1.49 -0.83; Ga 35: -0.34 2.44 -0.79; O 78: 0.80 1.68 -2.00; O 98: -2.16 -1.45 1.07; O 166: -1.58 -0.06 -2.45; Zn 63: 0.24 0.03 -2.93; In 14: 2.31 -0.02 1.88; Ga 41: -2.10 1.41 1.83; O 126: 1.25 -1.56 -2.53; O 151: -1.06 0.44 3.04; O 115: 3.19 -0.19 -1.00; O 119: 2.69 2.01 0.99; O 139: 2.02 -3.06 0.13; O 163: -3.71 0.12 -0.97; O 160: 0.53 3.86 0.04; In 12: 2.87 1.71 -2.01; O 113: -2.77 -2.51 -1.40", "about_this_form": ["In r²SCAN this form's highest filled level lies over the conduction edge or within 0.3 eV of it, so in a larger cell the band may take its electrons.", "Its H is bonded as at charge +1, and metals nearby trap the two further electrons. Except in Ga-rich films with no In, such forms nearly always lie over their site's form at +1 in HSE06, even with the Fermi level at the conduction edge."], "nuclei": [{"nucleus": "²H of atom 168", "is": "a hydroxyl's H", "neighbours_(and_how_many_O_each_metal_has)": "nearest O at 0.984 and 1.71 Å; its O has Ga at 1.96 Å (4 O), Zn at 2.16 Å (4 O), Ga at 2.17 Å (5 O)", "C_Q_MHz": {"r²SCAN": 0.234, "LAK": 0.232, "HSE06": 0.236}, "η": {"r²SCAN": 0.02, "LAK": 0.02, "HSE06": 0.02}}, {"nucleus": "¹⁷O of atom 112", "is": "a hydroxyl's O", "neighbours_(and_how_many_O_each_metal_has)": "Ga at 1.96 Å (4 O), Zn at 2.16 Å (4 O), Ga at 2.17 Å (5 O); H at 0.984 Å", "from_the_defect_Å": 0.98, "in_the_perfect_film": "Ga at 1.85 Å (4 O), Zn at 1.93 Å (4 O), In at 2.01 Å (5 O)", "moved_from_there_Å": 1.46, "in_the_perfect_film_in_r²SCAN": {"C_Q_MHz": 5.22, "η": 0.19}, "C_Q_MHz": {"r²SCAN": -4.19, "LAK": -4.6, "HSE06": -4.26}, "η": {"r²SCAN": 0.87, "LAK": 0.78, "HSE06": 0.92}}, {"nucleus": "¹¹⁵In of atom 14", "is": "a metal with a share of the trapped electrons", "neighbours": "O at 2.15, 2.25, 2.29 and 2.31 Å; nearest metal Zn at 2.88 Å", "from_the_defect_Å": 2.98, "in_the_perfect_film": "O at 2.01, 2.05, 2.14, 2.15 and 2.18 Å; nearest metal In at 3.07 Å", "moved_from_there_Å": 0.31, "s_electrons_gained_in_r²SCAN": 0.21, "in_the_perfect_film_in_r²SCAN": {"C_Q_MHz": -188, "η": 0.79}, "C_Q_MHz": {"r²SCAN": -265, "LAK": -287, "HSE06": -290}, "η": {"r²SCAN": 0.48, "LAK": 0.44, "HSE06": 0.47}}], "other_atoms_within_4_Å": {"columns": "the atom (and its neighbours), its distance from the defect in Å, C_Q in MHz in the perfect film in r²SCAN, the same here in r²SCAN, LAK and HSE06, and η here in r²SCAN", "rows": ["O 159 (Ga2, was Ga3) 1.71 6.05 -4.53 -4.31 -4.73 0.88", "Zn 59 (4 O) 2.31 15.3 -15.7 -15.7 -15.9 0.16", "Ga 42 (5 O) 2.31 -26.6 -21.8 -22.1 -22.6 0.43", "Ga 39 (4 O) 2.49 13.0 19.8 20.0 20.7 0.90", "Ga 35 (4 O) 2.59 14.3 10.4 10.4 10.8 0.61", "O 78 (InGaZn) 2.73 -4.50 -4.55 -4.28 -4.79 0.77", "O 98 (InGa2Zn, was InGaZn) 2.81 -3.04 -2.06 -2.04 -2.09 0.49", "O 166 (InGaZn) 2.92 4.49 4.45 4.14 4.66 0.38", "Zn 63 (4 O) 2.94 -11.8 14.5 14.6 14.7 0.85", "Ga 41 (4 O) 3.12 -8.0 8.8 8.8 9.2 0.94", "O 126 (GaZn2) 3.23 3.90 4.41 4.01 4.56 0.45", "O 151 (In2GaZn) 3.25 1.75 1.96 1.89 2.01 0.40", "O 115 (InGa2) 3.35 5.72 6.15 5.73 6.39 0.21", "O 119 (In2Ga) 3.50 3.71 4.17 3.93 4.31 0.64", "O 139 (Ga2Zn) 3.67 5.28 5.41 5.10 5.58 0.48", "O 163 (In2GaZn) 3.83 -1.84 1.99 1.87 2.07 0.93", "O 160 (InGa2) 3.89 4.86 4.63 4.36 4.80 0.34", "In 12 (5 O) 3.90 308 299 295 315 0.63", "O 113 (InGa2Zn) 4.00 -3.41 -3.90 -3.69 -4.06 0.77"]}, "run_times": ["r²SCAN ground state, with core levels and field gradients, in VASP, 2 runs (168 to 169 atoms): 577 to 836 s each on 16 vCPUs (AMD EPYC).", "LAK ground state, with core levels and field gradients, in VASP (169 atoms): 680 s on 16 vCPUs (Intel Xeon).", "HSE06 ground state, with core levels and field gradients, in VASP (169 atoms): 3,196 s on 16 vCPUs (AMD EPYC)."]}